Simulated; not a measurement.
{"formula": "MgTa2N4", "space_group": "Cmcm", "property": "electric field gradients and quadrupole couplings", "method": {"name": "r²SCAN", "program": "dft", "known_error": "In our tests on 74 crystals, 83 quadrupole couplings of various elements lay typically 10% from the measured ones, and within 25% four times in five, though small ones can be far off."}, "notes": ["The gradients are for atoms at rest. Vzz is the tensor's principal value of largest size. A coupling is the size of eQVzz/h, for the isotope's tabulated quadrupole moment Q (Stone, IAEA, INDC(NDS)-0833, 2021). A site's number counts its element's sites in the structure's order.", "Spin–orbit coupling is left out, which can move the gradients at and beside Ta. In our tests it moved some heavy elements' by next to nothing, and Bi's in Bi₂Se₃ by over half."], "values": {"sites": {"Mg": {"Vzz_1e21_V_per_m2": 1.93, "asymmetry": 0.26, "isotope": "25Mg", "quadrupole_coupling_size_MHz": 9.3, "highest_NQR_line_MHz": 2.75}, "Ta": {"Vzz_1e21_V_per_m2": -9.45, "asymmetry": 0.66, "isotope": "181Ta", "quadrupole_coupling_size_MHz": 724, "highest_NQR_line_MHz": 148}, "N1": {"Vzz_1e21_V_per_m2": 2.05, "asymmetry": 0.66, "Vzz_axis": "along a", "isotope": "14N", "quadrupole_coupling_size_MHz": 1.01, "highest_NQR_line_MHz": 0.927}, "N2": {"Vzz_1e21_V_per_m2": -1.73, "asymmetry": 0.53, "Vzz_axis": "along c", "isotope": "14N", "quadrupole_coupling_size_MHz": 0.854, "highest_NQR_line_MHz": 0.754}, "N3": {"Vzz_1e21_V_per_m2": 1.42, "asymmetry": 0.42, "Vzz_axis": "at 63° to its shortest bond (to Ta)", "isotope": "14N", "quadrupole_coupling_size_MHz": 0.7, "highest_NQR_line_MHz": 0.599}}}, "structure": {"cell": {"a": 3.017, "b": 9.892, "c": 10.418}, "sites": [["Mg", "4c", 0, 0.1127, 0.25], ["Ta", "8f", 0, 0.3682, 0.0811], ["N", "4a", 0, 0, 0], ["N", "4c", 0, 0.4583, 0.25], ["N", "8f", 0, 0.2631, 0.6142]], "relaxed_in": "r²SCAN", "starting_structure": "a calculated one from the Alexandria database"}, "ground_state": {"method": "r²SCAN", "program": "dft", "energy_above_hull_meV_per_atom": 89, "magnetic_order": "none"}, "notes_on_the_results": {"notes": ["By Löwdin's projections, N1's p orbital along the axis of Vzz holds 1.39 electrons, and the two across it 1.48 each on average; N2's p orbital along the axis of Vzz holds 1.47 electrons, and the two across it 1.48 each on average; N3's p orbital along the axis of Vzz holds 1.43 electrons, and the two across it 1.46 each on average. These counts move charge from anions to cations, so they compare only between sites with like neighbours, and to about 0.03 electron. In our tests an imbalance of under 0.2 electron followed the gradient poorly.", "The remaining notes are on the crystal's structure and ground state.", "At its size, the gap in r²SCAN is typically 20 to 40% too narrow, by our tests, and can be under half the real one."]}, "run_times": {"this_property": ["r²SCAN single point with electric field gradients (14 atoms, 240 k-points): 11 s on 4 vCPUs (AMD EPYC).", "r²SCAN single point (14 atoms, 240 k-points): 12 s on 4 vCPUs (AMD EPYC).", "Together these used 92 vCPU-seconds."]}}